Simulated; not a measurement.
{"formula": "C28H34CuN4O6", "space_group": "P-1", "property": "band gap and magnetic moments under pressure", "method": {"name": "r²SCAN+rVV10, from cells of slightly less and more volume with the shape and atoms relaxed, at 0 K", "program": "dft", "known_error": "In our tests of r²SCAN on nine mostly stiff crystals without moments, the gap's dE/d ln V was on average 1.0 eV from the measured one and its dE/dP 7 meV per GPa, though a soft crystal's error per GPa can be many times that, and those tests say nothing of a magnet's slopes."}, "notes": ["The remaining notes are on the crystal's structure and ground state.", "r²SCAN binds monovalent Cu in oxides too weakly against divalent Cu and the metal, by about 0.1 eV for each Cu atom in our test against measurement. So it makes Cu₂O unstable against CuO and Cu, though the real one is stable.", "Without a U, the gap in r²SCAN+rVV10 of a compound with moments on an open d shell can be several times too narrow.", "r²SCAN+rVV10 can choose the wrong magnetic order, or give one to a crystal that really has none."], "caution": "The crystal's structure or ground state is in some doubt; see the notes after the results.", "values": {"gap_slope_with_pressure_meV_per_GPa": null, "gap_slope_with_log_volume_eV": null, "least_direct_gap_slope_with_log_volume_eV": null, "log_moment_slope_with_log_volume": null, "hydrostatic_bulk_modulus_GPa": null}, "structure": {"cell": {"a": 7.521, "b": 9.254, "c": 11.025, "alpha": 75.28, "beta": 75.46, "gamma": 65.44}, "sites": [["N", "2i", 0.0318, 0.1685, 0.0618], ["N", "2i", 0.186, 0.2147, 0.0067], ["H", "2i", -0.0638, 0.4659, 0.7737], ["H", "2i", 0.2584, 0.2369, 0.3668], ["H", "2i", 0.2456, 0.1146, 0.5954], ["H", "2i", 0.1845, 0.4343, 0.7639], ["H", "2i", 0.3044, 0.4995, 0.0669], ["H", "2i", 0.2788, 0.1759, 0.9254], ["H", "2i", 0.2155, 0.8406, 0.6685], ["H", "2i", 0.3201, 0.8115, 0.8035], ["H", "2i", 0.3684, 0.5879, 0.3317], ["H", "2i", 0.3542, 0.4606, 0.5596], ["H", "2i", 0.4878, 0.3081, 0.0407], ["H", "2i", 0.3907, 0.8963, 0.3825], ["H", "2i", 0.361, 0.4387, 0.918], ["H", "2i", 0.3534, 0.6438, 0.7376], ["H", "2i", 0.2899, 0.0291, 0.2475], ["H", "2i", 0.4262, 0.7953, 0.185], ["H", "2i", 0.4756, -0.0085, 0.7275], ["Cu", "1a", 0, 0, 0], ["C", "2i", -0.0266, 0.6455, 0.8389], ["C", "2i", 0.1204, 0.2743, 0.4329], ["C", "2i", 0.1139, 0.2053, 0.5603], ["C", "2i", 0.0729, 0.8166, 0.2166], ["C", "2i", 0.063, 0.7459, 0.3542], ["C", "2i", 0.0668, 0.7475, 0.8432], ["C", "2i", 0.0479, 0.6053, 0.6119], ["C", "2i", 0.0392, 0.5283, 0.7501], ["C", "2i", 0.1882, 0.3267, 0.0634], ["C", "2i", 0.2318, 0.6264, 0.3986], ["C", "2i", 0.2238, 0.5564, 0.5259], ["C", "2i", 0.2491, 0.762, 0.7591], ["C", "2i", 0.3431, 0.3969, 0.0206], ["C", "2i", 0.4274, 0.9442, 0.2816], ["O", "2i", 0.0894, 0.0903, 0.8233], ["O", "2i", 0.2371, 0.7841, 0.1435], ["O", "2i", 0.4711, 0.1815, 0.7914]], "relaxed_in": "r²SCAN+rVV10", "starting_structure": "a measured one from the Crystallography Open Database"}, "ground_state": {"method": "r²SCAN+rVV10", "program": "dft", "energy_above_hull_meV_per_atom": 166, "band_gap_eV": 1.94, "magnetic_order": "ferromagnetic", "kind_of_order_is_decided_in_this_method": false}, "notes_on_the_results": {"notes": ["Under pressure the structure rearranges, with atoms moving by up to 0.13 Å, so the numbers that follow may be far off, and don't count as results. With 2% less and more volume (steps of 0.02 in ln V), and the shape and atoms relaxed, in the same magnetic order, the pressure changes by +0.24 and −0.20 GPa, which is a bulk modulus of 10.9 GPa. Each 1% of volume changes a by 0.64%, b by 0.19% and c by −0.05%, and the angles too. The r²SCAN+rVV10 gap changes by −2 meV when squeezed and by +1 meV when stretched, so dE/d ln V is 0.06 eV and dE/dP is −5.2 meV per GPa. The least direct gap changes by −36 meV when squeezed and by +32 meV when stretched, so its dE/d ln V is 1.68 eV and its dE/dP is −154.6 meV per GPa. The moments are too weak for a slope, at 0.016 μB per atom. From the squeezed cell to the stretched one, the integral of the spin density's size is 0.016, 0.016 and 0.016 μB per atom.", "The remaining notes are on the crystal's structure and ground state.", "The crystal's relaxation moved far from the starting structure.", "Its volume ends 6% smaller and its cell's a ends 6% shorter than in the measured structure from which it began. The calculation leaves out thermal and zero-point expansion.", "The magnetic order is undecided, since the lowest states are too close to rank with confidence. The spins lie 7.5 Å or more apart and hardly couple, so they would be paramagnetic at all but the lowest temperatures."]}, "run_times": {"this_property": ["r²SCAN+rVV10 relaxation in a fixed cell, 11 runs (73 atoms, 60 k-points, spin-polarised): from 81 s (1 step) to 8.5 min (11 steps) on 16 vCPUs (Intel Xeon), summing to 59 min.", "r²SCAN+rVV10 single point with band energies, 3 runs (73 atoms, 60 k-points, spin-polarised): from 83 s (bands at 23 k-points) to 85 s (bands at 54 k-points) on 16 vCPUs (Intel Xeon), summing to 4.2 min.", "Together these used 17 vCPU-hours."]}}